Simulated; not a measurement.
{"step": "(CH3)3CNH2* → CH3C(CH2)(CH3)NH2* + H*", "covered_by": "(MeCp)*, 3 in the cell, or 1.9 a nm²", "abbreviations": {"MeCp": "methylcyclopentadienyl, C6H7"}, "face": "Ir(111)", "about": "Part of a network of reactions for the thermal atomic layer deposition of Ir on itself. The slab was cut from the crystal at rev-vdW-DF2's lattice (a = 3.859 Å), and is 11.1 Å thick, with its lowest 67% of atoms held. In rev-vdW-DF2's tests of this slab with Cl, CO and an adatom, a finer k-mesh than the energies' moved an energy of adsorption by up to 0.02 eV (1.0%), a wider cell (where the site was the same) by 0.05 eV (2.3%), and more held layers by 0.06 eV (2.9%), where the percentages are of those energies' mean size.", "method": "Plane-wave PAW DFT in our DFT code. rev-vdW-DF2 made the structures and vibrations, from starts that learned potentials proposed, and r²SCAN+rVV10, optB88-vdW and RPBE are single points on those structures. optB88-vdW is close kin to rev-vdW-DF2, so their agreement shows little. RPBE has no dispersion, so it binds large fragments too weakly, to the slab and to each other. A star marks what is adsorbed. Energies are electronic, with no zero-point energy unless they say so. PET-MAD ran with D3 dispersion. The slab is Ir150, with its lowest 100 atoms held, in a cell of 1.61 nm² by 30 Å, with a dipole correction. Its k-mesh is 2×2 shifted for structures and 3×3 shifted for energies, which are extrapolated from a Gaussian smearing of 0.2 eV. Each energy had a search for lower electronic states. rev-vdW-DF2's also tested for a magnet, and the other methods have spin only where it found one. In a bond or a structure the slab's atoms are marked (s) and the layer's (l), and z is from the slab's highest atom under the layer alone. Atoms count as bonded within 1.22 times the sum of their covalent radii plus 0.1 Å, and hollows of different stacking aren't told apart. Wavenumbers are with the slab held still, so by the reduced mass the stretch of a bond to one of its atoms is too low, by up to about half where that atom is much the lighter. The layer is held still too, so the stretch of a heavy atom's bond to one of its light atoms can be several times too low. The layer's copies are spectators, and whatever the equation names is added to them. Every structure has that same count, which stay whole on the slab but are arranged anew, and its energy is taken against the layer alone, as its own search arranged it, which needn't be the lowest way. What is added can squeeze the spectators into the rest of a small cell, which can cost more than on a wide face at this coverage. Only a metal atom that is added, bare or in a complex, may bond to spectators, and not if one of its ligands is their like. Any other bond to one counts as another species, and so as another step. Whether such a layer would form, or last at a process's temperature, isn't tested here. Each reactant and product is at its lowest found, in a cell of its own with the whole layer.", "the_layer_alone_in_rev-vdW-DF2": {"copies_by_their_bonds": {"C to 1 Ir (×5)": 3}}, "search": "The learned potential PET-MAD began 18 scans and 40 guesses with the bonds half made, tried tops in 64 further arrangements of the spectators, and refined the lowest. DFT tried 3 of its lowest paths, and a lower one may exist. Moves between sites, of the spectators too, are taken to be faster than the step.", "known_errors": ["Against 15 barriers of small molecules on Ru, Rh, Ir and NiAl, derived from measurements (three are those of functionals that match molecular beams, one of them RPBE), the mean absolute error was 0.41 eV (46% of the mean size) in rev-vdW-DF2, 0.50 (55%) in r²SCAN+rVV10, 0.35 (39%) in optB88-vdW and 0.16 (18%) in RPBE. On average rev-vdW-DF2 put the 7 from the gas 0.56 eV (77%) too low, the 5 splittings on the surface 0.29 eV (31%) too low and the 3 recombinations 0.28 eV (22%) too high. In rev-vdW-DF2, 29 differences between them of over 0.2 eV (0.87 on average) were 58% off, and 86% had the right sign. So rev-vdW-DF2 missed our pass mark (0.2 eV and 25%, with differences under 50% off and 85% right in sign). RPBE met it. Trends between faces are barely tested. No measured case had a halogen, a precursor or a large ligand, or was on Mo or a silicide.", "That check is of clean faces. Among spectators only two values were checked, water's binding among O on Ru and CO's barrier to burning among O on Rh (with 0.44 of a layer, against the measured 0.5), and the mean absolute error was 0.18 eV (20% of the mean size) in rev-vdW-DF2, 0.33 (37%) in r²SCAN+rVV10, 0.18 (21%) in optB88-vdW and 0.27 (30%) in RPBE. These are too few for a pass.", "A lower arrangement may exist. A fragment that is no step's reactant has seldom had such a start.", "Of 161 random states and tops on covered faces, a search twice as long from another seed found one lower by over 0.1 eV for 29 (18%), by 1.12 eV at most, and only a higher one for 25. It found one for 1 of the 2 that had none.", "In 14 random cases with no spin in the narrower cells, VASP's r²SCAN+rVV10 gave the saddles' heights over their two ends within 0.008 eV of this program's on average (1.0% of their mean size), and 0.04 eV at worst."], "outcome": "The top is a saddle that was converged on DFT's forces, with a negative curvature along its mode. DFT relaxations from its two sides gave the structures before and after it. Those could stop at 0.05 eV/Å, so either may be a shelf and no true minimum.", "top_above_the_reactants_eV": {"covered": {"rev-vdW-DF2": 0.88, "r²SCAN+rVV10": 0.81, "optB88-vdW": 1.01, "RPBE": 1.19, "range": "0.38 eV, 39% of their mean size (0.20 eV without RPBE)"}, "clean": {"rev-vdW-DF2": 0.63, "r²SCAN+rVV10": 0.56, "optB88-vdW": 0.75, "RPBE": 0.9}}, "top_above_the_free_molecule_eV": {"covered": {"rev-vdW-DF2": -0.41, "r²SCAN+rVV10": -0.71, "optB88-vdW": -0.41, "RPBE": 1.32, "range": "2.03 eV, 285% of their mean size (0.30 eV without RPBE)", "signs": "differ, but only by RPBE's"}, "clean": {"rev-vdW-DF2": -0.94, "r²SCAN+rVV10": -1.27, "optB88-vdW": -0.87, "RPBE": 0.47}}, "rise_of_the_top_from_the_clean_face_eV": {"rev-vdW-DF2": 0.53, "r²SCAN+rVV10": 0.56, "optB88-vdW": 0.45, "RPBE": 0.85, "range": "0.40 eV, 67% of their mean size (0.11 eV without RPBE)", "signs": "agree"}, "rates": {"about": "By transition-state theory, at kT/h over the highest in free energy of the top and the two sides, with no tunnelling, diffusion or count of equivalent paths. Where two fragments meet, a constant is per site, and is to be multiplied by both coverages. The adsorbate's atoms vibrate harmonically on a rigid slab, with imaginary modes and those under 50 cm⁻¹ raised to that, which understates the entropy of what is loosely bound. They leave out the layer's own vibrations and the entropy of its arrangements. The products apart have no energy here, so no rise to them is counted.", "°C": [200, 300, 400], "forward": {"rev-vdW-DF2_zero_point_change_to_the_top_eV": -0.13, "rev-vdW-DF2_prefactor_over_the_top_at_300_°C_per_s": "1.3e+12", "log10_rate_constant_per_s": {"rev-vdW-DF2": [4.1, 5.5, 6.6], "r²SCAN+rVV10": [4.9, 6.2, 7.1], "optB88-vdW": [2.8, 4.4, 5.6], "RPBE": [0.8, 2.8, 4.2], "range": [4.1, 3.4, 2.9], "range_without_RPBE": [2.1, 1.8, 1.5]}}, "from_the_gas": {"about": "Of an ideal gas that is trapped at every collision, and then either leaves or takes this step, on 15 sites a nm². It assumes a free way to where the path begins, which may be a ready hole in the layer, so the real chance may be orders of magnitude lower.", "collisions_per_site_and_s_at_10_Pa": [9400.0, 8600.0, 7900.0], "log10_chance_per_collision_if_the_way_in_is_free": {"rev-vdW-DF2": [-0.6, -1.3, -1.8], "r²SCAN+rVV10": [0.0, 0.0, -0.1], "optB88-vdW": [-0.6, -1.3, -1.8], "RPBE": [-18.9, -16.5, -14.8], "range": [18.9, 16.5, 14.7], "range_without_RPBE": [0.6, 1.3, 1.7]}}}, "in_rev-vdW-DF2": {"apart": {"(CH3)3CNH2*": "N to 1 Ir", "H*": "H to 1 Ir"}, "along_the_path": {"before": {"eV_against_the_top_on_the_structures_mesh": -0.82, "parting_C6–H8_Å": 1.11, "bonded": "N to 1 Ir"}, "top": {"eV_against_the_top_on_the_structures_mesh": 0.0, "parting_C6–H8_Å": 1.48, "bonded": "C to 1 Ir; H to 1 Ir; N to 1 Ir"}, "after": {"eV_against_the_top_on_the_structures_mesh": -0.64, "parting_C6–H8_Å": 2.49, "bonded": "C to 1 Ir; H to 3 Ir; N to 1 Ir"}}, "at_the_top": {"bonds_to_the_slab_Å": {"C6–Ir(s)": [2.29], "H8–Ir(s)": [1.64], "N14–Ir(s)": [2.17]}, "own_bonds_Å": {"C1–C5": 1.53, "C5–C6": 1.53, "C5–C10": 1.54, "C5–N14": 1.5}, "bader_charge_e": 0.14, "bader_charges_e": {"C1": -0.01, "C5": 0.32, "C6": -0.12, "C10": 0.01, "N14": -0.93}, "work_function_eV": {"the_layer_alone": 4.01, "with_it": 3.43}, "wavenumbers_cm-1": "830i 76 98 117 152 219 232 246 282 359 380 417 437 533 592 635 748 782 889 905 931 980 1030 1055 1087 1124 1187 1216 1295 1343 1363 1387 1410 1421 1441 1447 1551 2028 2825 2914 2932 2952 2961 2994 2997 3010 3282 3355", "to_the_nearest_spectators_Å": ["H9–H(l) 2.07", "H3–H(l) 2.53", "H15–H(l) 2.54"], "structure_Å": "C1 0.00 0.00 3.15; H2 0.67 0.63 3.76; H3 0.51 -0.24 2.20; H4 -0.17 -0.95 3.69; C5 -1.32 0.73 2.91; C6 -1.12 2.09 2.23; H7 -2.09 2.60 2.11; H8 0.07 1.89 1.38; H9 -0.51 2.73 2.88; C10 -2.05 0.95 4.24; H11 -1.43 1.57 4.91; H12 -2.24 -0.01 4.75; H13 -3.01 1.47 4.08; N14 -2.20 -0.13 2.04; H15 -3.18 0.16 2.16; H16 -2.14 -1.11 2.35; Ir(s) -0.71 2.17 -0.03; Ir(s) -2.06 -0.19 -0.12; H(l) 1.42 3.31 2.41; H(l) 2.07 -2.20 2.55; H(l) -5.42 1.25 2.62"}}, "notes": ["Some of the clean face's values are from a cell of another width.", "In RPBE the reactant lies above the free molecule at this structure, so barriers and rates from that state mean little there."], "doubts": ["The barrier to getting through the layer from the gas has no estimate here, and may be what limits this step."], "run_times": ["a search for a fragment's layers with the learned potential PET-MAD (241 atoms): 2,875 s on 16 vCPUs (AMD EPYC).", "anneals by molecular dynamics, and relaxations with a learned potential, and not DFT (189 atoms): 151 s on one shared H100.", "relaxations with a learned potential, and not DFT (189 atoms): 2 s on one shared H100.", "rev-vdW-DF2 relaxation of a slab in our DFT code, 4 runs (189 atoms): 233 to 504 s each on 16 vCPUs (AMD EPYC).", "a run of our DFT code that needed more memory (189 atoms): 253 s on 16 vCPUs (AMD EPYC).", "rev-vdW-DF2 single point on a slab in our DFT code, with a search for lower electronic states, 2 runs (189 to 205 atoms): 839 to 945 s each on 32 vCPUs (AMD EPYC).", "a search for a fragment's poses with the learned potential PET-MAD (166 atoms): 1,036 s on 16 vCPUs (AMD EPYC).", "a search for a step's saddles with the learned potential PET-MAD, 2 runs (166 to 205 atoms): 1,853 to 3,657 s each on 16 vCPUs (AMD EPYC, Intel Xeon).", "a search for a fragment's poses among spectators with the learned potential PET-MAD (205 atoms): 1,090 s on 16 vCPUs (Intel Xeon).", "rev-vdW-DF2 search for a saddle and its ends in our DFT code, with the learned potential PET-MAD choosing the steps (205 atoms): 3,234 s on 16 vCPUs (AMD EPYC).", "r²SCAN+rVV10 single point on a slab in our DFT code, with a search for lower electronic states (189 atoms): 682 s on 16 vCPUs (AMD EPYC).", "optB88-vdW single point on a slab in our DFT code, with a search for lower electronic states (189 atoms): 251 s on 16 vCPUs (AMD EPYC).", "RPBE single point on a slab in our DFT code, with a search for lower electronic states (189 atoms): 181 s on 16 vCPUs (AMD EPYC).", "rev-vdW-DF2 single point on a slab in our DFT code, with a search for lower electronic states (189 atoms): 160 s on 16 vCPUs (AMD EPYC).", "r²SCAN+rVV10 single point on a slab in our DFT code, with a search for lower electronic states (205 atoms): 566 s on 32 vCPUs (AMD EPYC).", "optB88-vdW single point on a slab in our DFT code, with a search for lower electronic states (205 atoms): 236 s on 32 vCPUs (Intel Xeon).", "RPBE single point on a slab in our DFT code, with a search for lower electronic states (205 atoms): 157 s on 32 vCPUs (AMD EPYC).", "rev-vdW-DF2 force constants of an adsorbate by finite differences in our DFT code, 3 runs (205 atoms): 1,987 to 2,167 s each on 16 vCPUs (AMD EPYC, Intel Xeon)."]}